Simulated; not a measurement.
{"formula": "Rb2CoS2", "space_group": "Ibam", "property": "magnetic ground state among collinear orders", "method": {"name": "r²SCAN+rVV10", "program": "dft", "known_error": "On insulators without a U in our tests, it told rightly whether a magnet has a net moment or is an antiferromagnet in 124 of 135, missed measured ordered moments by 0.4 μB on average, and gave an order to 9 of 22 that really have none. Its competing phases and elements may have used one too. Put on one zero, their energies agreed within 0.13 meV per atom in nine of ten, but about one magnetic run in fifty ended in another state."}, "notes": ["The moments are spins alone, and a site's is that within a sphere whose radius is about 0.4 of its atom's shortest bond.", "Without a U, the gap in r²SCAN+rVV10 of a compound with moments on an open d shell can be several times too narrow."], "caution": "Some of these results are doubtful; see the notes after them.", "structure": {"cell": {"a": 6.887, "b": 13.056, "c": 6.135}, "sites": [["Rb", "8j", 0.1609, 0.352, 0], ["Co", "4a", 0, 0, 0.25], ["S", "8j", 0.175, 0.0966, 0]], "relaxed_in": "r²SCAN+rVV10", "starting_structure": "a calculated one from the Materials Project"}, "values": {"magnetic_order": "antiferromagnetic", "kind_of_order_is_decided_in_this_method": true, "net_moment_μB_per_formula_unit": 0.0, "site_moments_μB": {"Co": [2.26, -2.26]}, "list_of_orders": [{"order": "spins opposed in all of the Co–Co pairs at 3.08 Å, none at 6.89 Å and none at 7.40 Å", "energy_meV_per_magnetic_atom": -102}, {"order": "spins opposed in all of the Co–Co pairs at 3.08 Å, all at 6.89 Å and half at 7.40 Å", "energy_meV_per_magnetic_atom": -102}, {"order": "the ground state's order (spins opposed in all of the Co–Co pairs at 3.08 Å, none at 6.89 Å and all at 7.40 Å)", "energy_meV_per_magnetic_atom": -102}, {"order": "spins opposed in half of the Co–Co pairs at 3.08 Å, none at 6.89 Å and half at 7.40 Å", "energy_meV_per_magnetic_atom": -54}, {"order": "parallel spins", "energy_meV_per_magnetic_atom": 0}]}, "ground_state": {"method": "r²SCAN+rVV10", "program": "dft", "energy_above_hull_meV_per_atom": 0}, "notes_on_the_results": {"notes": ["By their coarse meshes of k-points, the list's energies can be several meV off.", "Spins are opposed in all of the Co–Co pairs at 3.07 Å. The spins form alternating (011) layers, 2.8 Å apart.", "This is the lowest state found from nine collinear starts. The list's distances and energies, per Co, are from rougher runs with fewer k-points, on the structure relaxed from parallel spins. With the two compared states relaxed and with the full k-points, this state lies 108 meV per Co below parallel spins. The order that is lowest in the list has no final run to set against this one, so the pattern of the opposed spins is in doubt. The list leaves out further states, from −54 up."]}}